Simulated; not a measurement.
{"formula": "ZrSe2", "space_group": "P6_3/mmc", "property": "electric field gradients and quadrupole couplings", "method": {"name": "r²SCAN+rVV10", "program": "dft", "known_error": "In our tests on 74 crystals, 83 quadrupole couplings of various elements lay typically 10% from the measured ones, and within 25% four times in five, though small ones can be far off."}, "notes": ["The gradients are for atoms at rest. Vzz is the tensor's principal value of largest size. A coupling is the size of eQVzz/h, for the isotope's tabulated quadrupole moment Q (Stone, IAEA, INDC(NDS)-0833, 2021). A site's number counts its element's sites in the structure's order."], "caution": "The crystal's structure or ground state is in some doubt; see the notes after the results.", "values": {"sites": {"Zr1": {"Vzz_1e21_V_per_m2": -2.75, "asymmetry": 0.0, "Vzz_axis": "along c", "isotope": "91Zr", "quadrupole_coupling_size_MHz": 11.7, "highest_NQR_line_MHz": 3.51}, "Zr2": {"Vzz_1e21_V_per_m2": -8.51, "asymmetry": 0.0, "Vzz_axis": "along c", "isotope": "91Zr", "quadrupole_coupling_size_MHz": 36.2, "highest_NQR_line_MHz": 10.9}, "Se1": {"Vzz_1e21_V_per_m2": 0.97, "asymmetry": 0.0}, "Se2": {"Vzz_1e21_V_per_m2": -6.78, "asymmetry": 0.0}}}, "structure": {"cell": {"a": 3.737, "c": 25.213}, "sites": [["Zr", "2a", 0, 0, 0], ["Zr", "2b", 0, 0, 0.25], ["Se", "4f", "1/3", "2/3", 0.0631], ["Se", "4f", "1/3", "2/3", 0.684]], "relaxed_in": "r²SCAN+rVV10", "starting_structure": "a calculated one from the Alexandria database"}, "ground_state": {"method": "r²SCAN+rVV10", "program": "dft", "energy_above_hull_meV_per_atom": 86, "magnetic_order": "none"}, "notes_on_the_results": {"notes": ["The remaining notes are on the crystal's structure and ground state.", "The crystal lies 86 meV per atom above another structure of this formula, one from the Materials Project in space group P-3m1.", "In r²SCAN+rVV10, a gap as narrow as this crystal's is often half the real one, or less."]}, "run_times": {"this_property": ["r²SCAN+rVV10 single point with electric field gradients (12 atoms, 200 k-points): 37 s on 4 vCPUs (Intel Xeon)."]}}